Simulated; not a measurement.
{"formula": "Nd2Te3", "space_group": "Pnma", "property": "relaxed structure and ground state", "method": {"name": "B3LYP", "program": "our DFT code", "in_general": "The crystal is relaxed with density functional theory in our DFT code, a plane-wave PAW code, using B3LYP, a hybrid functional that was fitted to molecules, with a fifth of exact exchange, with spin. DFT starts from a learned potential's guess (PET-MAD or PET-OMat) where that lies near the starting structure, and from the starting structure too where the guess goes far. A few collinear magnetic orders are tried wherever a moment survives, and the relaxation keeps the starting symmetry unless such an order lowers it. All this is at 0 K, for perfectly ordered crystals, without zero-point energy, spin–orbit coupling, a Hubbard U or long-range dispersion forces. Here r²SCAN relaxes each crystal first and searches its magnetic orders. B3LYP then relaxes it again on a coarser k-mesh, and its energy is corrected to the usual mesh by the change that r²SCAN shows between the two. In HSE06, where we tested it, that leaves an error of about 2 meV per atom in an insulator, and up to 20 in a metal. Where both functionals give a crystal no moments and a gap of over 0.15 eV, and r²SCAN shows that the coarser mesh displaces its structure, that is corrected in the same way.", "caveats": ["Holding 4f in the core can leave false steps in formation energy against La and Lu, which keep it in the valence. We haven't measured them in B3LYP. A frozen 4f shell overstates the lanthanides' contraction. In our r²SCAN tests against measured cells, insulators' volumes were typically 2% too large with Pr or Nd and 1 to 2% too small with Dy to Tm, against 0.5% too large with Y, La or Lu.", "Spin–orbit coupling, which is left out, may narrow this gap. In our tests on 257 tellurides, pooled over methods from PBE and r²SCAN to hybrids and G₀W₀, it took 0.2 eV off the gap in the median, and up to 0.6.", "Our PAW files hold the 4f electrons of Nd in the core, as those of a trivalent ion, so its 4f moments and levels are left out unless a method treats that shell by name."]}, "notes": ["Nd is calculated as trivalent, with its 4f electrons held in the core, so their moment and levels are left out. Its PAW file is pslibrary's, regenerated by Quantum ESPRESSO 7.5's atomic code with an added f projector that was set by agreement with VASP.", "Holding 4f in the core can leave false steps in formation energy against La and Lu, which keep it in the valence. We haven't measured them in B3LYP. A frozen 4f shell overstates the lanthanides' contraction. In our r²SCAN tests against measured cells, insulators' volumes were typically 2% too large with Pr or Nd and 1 to 2% too small with Dy to Tm, against 0.5% too large with Y, La or Lu."], "structure": {"cell": {"a": 12.466, "b": 4.491, "c": 12.383}, "sites": [["Nd", "4c", 0.0145, 0.25, 0.1875], ["Nd", "4c", 0.1937, 0.25, 0.5018], ["Te", "4c", 0.1184, 0.25, 0.9453], ["Te", "4c", 0.2755, 0.25, 0.193], ["Te", "4c", 0.4562, 0.25, 0.8742]], "relaxed_in": "B3LYP", "starting_structure": "a measured one from the Crystallography Open Database", "before_relaxation": {"space_group": "Pnma", "cell": {"a": 12.186, "b": 4.387, "c": 11.869}, "sites": [["Nd", "4c", 0.0153, 0.25, 0.1876], ["Nd", "4c", 0.196, 0.25, 0.4993], ["Te", "4c", 0.1196, 0.25, 0.9431], ["Te", "4c", 0.274, 0.25, 0.2], ["Te", "4c", 0.4562, 0.25, 0.8764]]}}, "values": {"volume_Å3_per_atom": 34.66, "density_g_per_cm3": 6.43, "formation_energy_eV_per_atom": -1.72, "band_gap_eV": 1.13, "least_direct_gap_eV": 1.13, "magnetic_order_without_4f_moments": "none"}, "measured": ["Measured at 153 K: a = 12.186 Å, b = 4.387 Å and c = 11.869 Å (Ijjaali and Ibers, Acta Crystallographica C, 2002; COD 2012921). The relaxed volume is 9.3% larger. In the measured cell, the relaxed fractional coordinates put every atom within 0.09 Å of its measured place."], "notes_on_the_results": {"notes": ["Relaxed Nd₂Te₃: space group Pnma, 20 atoms in the primitive cell, 34.66 Å³ per atom, 6.43 g/cm³", "Neighbours: Nd1 has 7 Te at 3.24 to 3.33 Å. Nd2 has 8 Te (7 at 3.29 to 3.34 and 1 at 3.96 Å). Te1 has 5 Nd (2 at 3.24, 1 at 3.27 and 2 at 3.32 Å). Te2 has 5 Nd (4 at 3.25 to 3.33 and 1 at 3.96 Å). Te3 has 5 Nd (2 at 3.24, 2 at 3.32 and 1 at 3.34 Å).", "Formation energy: −1.720 eV per atom, from double hcp Nd (space group P6_3/mmc) and trigonal Te (space group P3_121).", "Magnetism: no moments. Nd's 4f moment is left out, since its 4f electrons are held in the core.", "r²SCAN had relaxed the crystal to 33.07 Å³ per atom.", "Band gap (B3LYP): 1.13 eV, direct, at Γ. Spin–orbit coupling, which is left out, may narrow this gap. In our tests on 257 tellurides, pooled over methods from PBE and r²SCAN to hybrids and G₀W₀, it took 0.2 eV off the gap in the median, and up to 0.6. On this structure r²SCAN's gap is 0.38 eV, and direct."]}, "run_times": {"this_calculation": ["The learned potential PET-OMat, first guess at the structure, which DFT may not use (20 atoms): 19 s on 4 vCPUs (Intel Xeon).", "Our DFT code, r²SCAN single point, 4 runs (20 atoms): from 8 s (20 k-points, light settings) to 23 s (12 k-points) on 4 vCPUs, summing to 67 s.", "Our DFT code, r²SCAN single point, 3 runs (20 atoms): from 9 s (81 k-points) to 21 s (96 k-points) on 16 vCPUs (AMD EPYC), summing to 41 s.", "Our DFT code, r²SCAN relaxation (20 atoms, 32 k-points, 5 steps): 23 s on 16 vCPUs (AMD EPYC).", "Our DFT code, B3LYP relaxation (20 atoms, 12 k-points, 7 steps): 28 min on 32 vCPUs (Intel Xeon).", "Our DFT code, r²SCAN single point with band energies (20 atoms, 32 k-points, bands at 70 k-points): 20 s on 16 vCPUs (AMD EPYC).", "Our DFT code, r²SCAN single point with band energies (20 atoms, 32 k-points, bands at 4 k-points): 23 s on 4 vCPUs (AMD EPYC).", "Our DFT code, B3LYP single point (20 atoms, 12 k-points): 2.5 min on 32 vCPUs (Intel Xeon).", "Together these used 17 vCPU-hours."]}}